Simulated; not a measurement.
{"formula": "CsAcSnS4", "space_group": "P2_1/m", "property": "band gap", "method": {"name": "HSE06, without phonons or spin–orbit coupling, but for the values that name the coupling", "program": "dft", "known_error": "In our tests on 150 semiconductors to which it gave 1 to 4 eV, HSE06 missed the measured gap by 0.3 eV on average, and was up to about 1 eV too narrow in ionic ones."}, "notes": ["The change that spin–orbit coupling makes to the gap is from HSE06 made self-consistent with it.", "Coordinates of k are in the reciprocal axes of the conventional cell."], "values": {"band_gap_eV": 3.33, "gap_type": "indirect", "valence_top_at": "Γ", "conduction_bottom_at": "zone-boundary point k = (0.5, 0, 0)", "least_direct_gap_eV": 3.43, "least_direct_gap_at": "Γ", "band_gap_with_spin_orbit_eV": 3.32, "least_direct_gap_with_spin_orbit_eV": 3.42}, "structure": {"cell": {"a": 7.047, "b": 6.95, "c": 9.47, "beta": 108}, "sites": [["Cs", "2e", 0.2355, 0.25, 0.4381], ["Ac", "2e", 0.2654, 0.25, 0.9456], ["Sn", "2e", 0.7161, 0.25, 0.8199], ["S", "2e", 0.917, 0.25, 0.6614], ["S", "2e", 0.9218, 0.25, 0.0747], ["S", "4f", 0.488, 0.5129, 0.7888]], "relaxed_in": "r²SCAN+rVV10", "starting_structure": "a calculated one from the Alexandria database"}, "ground_state": {"method": "r²SCAN+rVV10", "program": "dft", "energy_above_hull_meV_per_atom": 5, "band_gap_eV": 2.74, "band_gap_with_spin_orbit_eV": 2.73, "magnetic_order": "none"}, "run_times": {"this_property": ["HSE06 single point with band energies (14 atoms, 24 k-points, bands at 3 k-points): 29 s on 32 vCPUs (Intel Xeon).", "HSE06 single point with band energies (14 atoms, 12 k-points, bands at 1 k-point): 25 s on 16 vCPUs (Intel Xeon).", "HSE06+SOC single point with band energies (14 atoms, 12 k-points, bands at 1 k-point): 5.6 min on 32 vCPUs (AMD EPYC).", "Together these used 3.3 vCPU-hours."]}}